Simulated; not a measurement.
{"formula": "CdTeO3", "space_group": "Pnma", "property": "relaxed structure and ground state", "method": {"name": "PBE", "program": "dft", "in_general": "The crystal is relaxed with density functional theory in a plane-wave PAW code, using PBE, a GGA functional, with spin. DFT starts from a learned potential's guess (PET-MAD or PET-OMat) where that lies near the starting structure, and from the starting structure too where the guess goes far. A few collinear magnetic orders are tried wherever a moment survives, and the relaxation keeps the starting symmetry unless such an order lowers it. All this is at 0 K, for perfectly ordered crystals, without zero-point energy, spin–orbit coupling, a Hubbard U or long-range dispersion forces."}, "structure": {"cell": {"a": 7.659, "b": 14.668, "c": 11.275}, "sites": [["Cd", "8d", 0.0306, -0.0004, 0.2356], ["Cd", "8d", 0.2047, 0.132, 0.9826], ["Te", "4c", 0.1863, 0.25, 0.2317], ["Te", "4c", 0.4431, 0.25, 0.7345], ["Te", "8d", 0.1913, 0.0836, 0.5026], ["O", "4c", 0.167, 0.25, 0.8561], ["O", "4c", 0.3403, 0.25, 0.0995], ["O", "8d", -0.0064, 0.6491, 0.3335], ["O", "8d", 0.0513, 0.1512, 0.1719], ["O", "8d", 0.0902, 0.5979, 0.0813], ["O", "8d", 0.133, 0.5238, 0.5904], ["O", "8d", 0.2341, 0.5053, 0.8707]], "relaxed_in": "PBE", "starting_structure": "a measured one from the Crystallography Open Database", "before_relaxation": {"space_group": "Pnma", "cell": {"a": 7.458, "b": 14.522, "c": 11.046}, "sites": [["Cd", "8d", 0.0352, 0.0007, 0.2329], ["Cd", "8d", 0.2169, 0.133, 0.98], ["Te", "4c", 0.1909, 0.25, 0.2336], ["Te", "4c", 0.4254, 0.25, 0.7301], ["Te", "8d", 0.194, 0.085, 0.5002], ["O", "4c", 0.16, 0.25, 0.8448], ["O", "4c", 0.3478, 0.25, 0.0982], ["O", "8d", 0.0145, 0.6492, 0.3335], ["O", "8d", 0.0596, 0.1525, 0.1743], ["O", "8d", 0.0875, 0.5951, 0.074], ["O", "8d", 0.1376, 0.5192, 0.5932], ["O", "8d", 0.2314, 0.508, 0.8686]]}}, "values": {"volume_Å3_per_atom": 15.83, "density_g_per_cm3": 6.04, "formation_energy_eV_per_atom": -1.081, "band_gap_eV": 2.6, "least_direct_gap_eV": 2.69, "magnetic_order": "none"}, "measured": ["Measured at 293 K: a = 7.458 Å, b = 14.522 Å and c = 11.046 Å (Poupon et al., Dalton Transactions, 2017; COD 7041643). The relaxed volume is 5.9% larger. In the measured cell, the relaxed fractional coordinates put every atom within 0.16 Å of its measured place."], "notes_on_the_results": {"notes": ["Relaxed CdTeO₃: space group Pnma, 80 atoms in the primitive cell, 15.83 Å³ per atom, 6.04 g/cm³", "Neighbours: Cd1 has 6 O at 2.30 to 2.46 Å [CdO₆ octahedron, angles 72 to 111°]. Cd2 has 7 O (6 at 2.26 to 2.45 and 1 at 2.87 Å). Te1 has 3 O at 1.90 Å [TeO₃ trigonal pyramid]. Te2 and Te3 have 3 O at 1.91 to 2.00 Å [TeO₃ trigonal pyramid]. O1, O2, O4, O5 and O6 have 1 Te at 1.90 to 2.00 Å and 2 Cd at 2.26 to 2.45 Å. O3 has 1 Te at 1.92 Å and 2 Cd at 2.46 and 2.87 Å. O7 has 1 Te at 1.96 Å and 3 Cd (2 at 2.36 and 1 at 2.39 Å). The shortest Cd–Cd distance is 3.46 Å.", "Formation energy: −1.081 eV per atom, from hcp Cd (space group P6_3/mmc), trigonal Te (space group P3_121) and O₂ molecules.", "Magnetism: no moments survive from a start with parallel spins.", "Band gap (PBE): 2.60 eV, indirect, from Γ to a point near k = (0.29, 0, 0). At their nearest, the two edges' k-points lie 0.24 Å⁻¹ apart. The least direct gap is 2.69 eV, at a point near k = (0.19, 0, 0). Here k is in the reciprocal axes of the conventional cell."]}, "run_times": {"this_calculation": ["The learned potential PET-MAD, first guess at the structure, which DFT may not use (80 atoms): 26 s on 4 vCPUs (AMD EPYC).", "PBE single point, 2 runs (80 atoms): 24 s (12 k-points, spin-polarised) and 26 s (36 k-points) on 16 vCPUs (AMD EPYC).", "PBE relaxation (80 atoms, 12 k-points, 11 steps): 41 s on 16 vCPUs (AMD EPYC).", "PBE single point with band energies, 4 runs (80 atoms, 12 k-points): from 20 s (bands at 8 k-points) to 62 s (bands at 53 k-points) on 16 vCPUs, summing to 2.2 min.", "Together these used 62 vCPU-minutes."]}}